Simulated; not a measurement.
{"formula": "SrPtIn", "space_group": "Pnma", "property": "Bader charges", "method": {"name": "r²SCAN, with Bader's analysis of the density", "program": "our DFT code", "known_error": "In our tests on over 100 crystals, our DFT code's and VASP's mean charges of an element differed by 0.01 e in the median, and by about 0.3 e at most, in perchlorates, where our DFT code's match a calculation with all the electrons."}, "notes": ["A Bader charge is not an oxidation state: in a salt it's usually smaller, and in an alloy it also counts how the atoms share the space.", "Our own script averages the atoms' charges, and gives any maximum of the density on a bond between two like atoms of a non-metal or metalloid to those atoms.", "Electrons between the atoms, as in an electride, count as an atom's unless the density has a maximum there.", "The values leave out spin–orbit coupling."], "structure": {"cell": {"a": 7.622, "b": 4.531, "c": 8.513}, "sites": [["Sr", "4c", 0.0304, 0.25, 0.1786], ["Pt", "4c", 0.2784, 0.25, 0.8795], ["In", "4c", 0.1463, 0.25, 0.5654]], "relaxed_in": "r²SCAN", "starting_structure": "a calculated one from the Materials Project"}, "values": {"mean_charges_e": {"Sr": 1.36, "Pt": -1.58, "In": 0.22}, "mean_basin_volumes_Å3": {"Sr": 18.9, "Pt": 31.4, "In": 23.2}}, "ground_state": {"method": "r²SCAN", "program": "our DFT code", "energy_above_hull_meV_per_atom": 0, "magnetic_order": "none"}, "run_times": {"this_property": ["Our DFT code, r²SCAN single point with Bader charges (12 atoms, 320 k-points): 8 s on 16 vCPUs (AMD EPYC)."]}}